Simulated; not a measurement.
{"formula": "VP4O12", "space_group": "C2/c", "property": "band gap", "method": {"name": "HSE06, without phonons or spin–orbit coupling", "program": "dft", "known_error": "In our tests on seven magnetic oxides of Ti or V, HSE06's gap was 0.9 to 2.2 eV wider than the measured one."}, "notes": ["Excitations within a partly filled d shell can absorb light far below this gap.", "The remaining notes are on the crystal's structure and ground state.", "r²SCAN+U can choose the wrong magnetic order, or give one to a crystal that really has none.", "A U can give moments to a compound with one d electron that really has none, as it does the metal SrVO₃, and VO₂, whose ions really pair."], "caution": "The crystal's structure or ground state is in some doubt; see the notes after the results.", "structure": {"cell": {"a": 9.253, "b": 13.603, "c": 7.477, "beta": 112.54}, "sites": [["V", "4e", 0, 0.1365, 0.25], ["P", "8f", 0.0509, 0.3373, 0.0918], ["P", "8f", 0.1376, 0.0786, 0.6992], ["O", "4e", 0, 0.391, 0.25], ["O", "4e", 0, 0.8743, 0.25], ["O", "8f", 0.0633, 0.3465, 0.604], ["O", "8f", 0.1073, 0.2341, 0.1791], ["O", "8f", 0.1197, 0.031, 0.1905], ["O", "8f", 0.1441, 0.1259, 0.5212], ["O", "8f", 0.212, 0.3933, 0.1211]], "relaxed_in": "r²SCAN+U (U = 1 eV on V)", "starting_structure": "a calculated one from the Alexandria database"}, "values": {"band_gap_eV": 2.9, "gap_type": "direct", "valence_top_at": "Γ", "conduction_bottom_at": "Γ", "least_direct_gap_eV": 2.9, "sizes_of_the_largest_moments_within_atomic_spheres_μB": {"V": 0.8}}, "ground_state": {"method": "r²SCAN+U", "program": "dft", "energy_above_hull_meV_per_atom": 29, "band_gap_eV": 1.44, "magnetic_order": "antiferromagnetic", "kind_of_order_is_decided_in_this_method": false}, "notes_on_the_results": {"notes": ["The remaining notes are on the crystal's structure and ground state.", "Another structure of this formula, one from the Materials Project in space group Pbcn, lies 10 meV per atom below the crystal.", "The magnetic order is undecided, since the lowest states are too close to rank with confidence.", "The gap depends on the order: in r²SCAN+U and on the same k-points, another state, with a net moment of 1.0 μB per formula unit, has a gap that is 0.15 eV narrower."]}, "run_times": {"this_property": ["HSE06 single point with band energies (34 atoms, 3×3×3 k-mesh, bands at 7 k-points, spin-polarised): 1.7 min on 16 vCPUs (AMD EPYC)."]}}